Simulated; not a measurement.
{"formula": "Sr2HfVO6", "space_group": "C2/m", "property": "relaxed structure and formation energy", "method": {"name": "r²SCAN+U (U = 1 eV on V)", "program": "dft", "known_error": "On oxides and halides with a U in our tests, it missed measured formation enthalpies by 0.03 eV per atom and volumes by 1% on average. Its competing phases and elements may have used any of our builds. Put on one zero, their energies agreed within 0.13 meV per atom in nine of ten, but about one magnetic run in fifty ended in another state."}, "notes": ["A learned potential took the relaxation's first steps, and DFT finished it. No distortion of lower symmetry was looked for, except any that an order of spins or orbitals brings, so the crystal may be unstable against one.", "The values with spin–orbit coupling rest on a further run, with no atom moved and the spins started along c. All the others leave it out.", "The hull is built from a list of measured and predicted phases of these elements, in the same method. Most of those were relaxed by a learned potential and then loosely by DFT, which in a few left the potential's cell as it was.", "The energies of the metals with a U, and of O₂, F₂ and Cl₂, each have a shift that is fitted to measured formation enthalpies.", "A label such as O1 counts that element's sites, in the structure's order.", "The formation energy is relative to fcc Sr (ferromagnetic in r²SCAN, unlike the real metal; the moments lower that metal by about 8 meV per Sr atom), hcp Hf, V's fitted energy and O₂'s fitted energy.", "Its gap is called direct or indirect in the zone of the magnetic cell, which is twice as large as the crystal's primitive cell and folds its bands.", "In our tests on six oxides and oxyhalides of Ti or V with one d electron, the gap in r²SCAN with a U was 0.1 to 0.7 eV too narrow in three, but about 0.8 too wide in the three whose measured gaps are only 0.1 to 0.2 eV.", "r²SCAN+U can choose the wrong magnetic order, or give one to a crystal that really has none.", "A U can give moments to a compound with one d electron that really has none, as it does the metal SrVO₃, and VO₂, whose ions really pair.", "With a U, an order of the d orbitals can distort a crystal far more than it really does."], "caution": "Some of these results are doubtful; see the notes after them.", "structure": {"cell": {"a": 7.81, "b": 8.077, "c": 5.577, "beta": 134.39}, "sites": [["Sr", "4g", 0, 0.2492, 0], ["Hf", "2c", 0, 0, 0.5], ["V", "2d", 0, 0.5, 0.5], ["O", "4h", 0, 0.2549, 0.5], ["O", "4i", 0.2183, 0, 0.0108], ["O", "4i", 0.3004, 0, 0.5739]], "relaxed_in": "r²SCAN+U (U = 1 eV on V)", "before_relaxation": {"source": "a calculated one from the Materials Project", "space_group": "Fm-3m", "cell": {"a": 8.038}, "sites": [["Sr", "8c", 0.25, 0.25, 0.25], ["Hf", "4a", 0, 0, 0], ["V", "4b", 0.5, 0.5, 0.5], ["O", "24e", 0.257, 0, 0]]}}, "values": {"formation_energy_eV_per_atom": -3.324, "energy_above_hull_meV_per_atom": 22, "band_gap_eV": 0.91, "gap_is_direct": false, "least_direct_gap_eV": 0.95, "density_g_per_cm3": 6.61, "volume_Å3_per_atom": 12.57, "magnetic_order": "antiferromagnetic", "kind_of_order_is_decided_in_this_method": true, "net_moment_μB_per_formula_unit": 0.0, "formation_energy_with_spin_orbit_eV_per_atom": -3.323, "band_gap_with_spin_orbit_eV": 0.91, "dimensions_of_bonding": 3, "is_polar": false, "nearest_neighbours_Å": {"V–O": 1.87, "Hf–O": 2.06, "Sr–O": 2.61}, "neighbours": {"Sr": "12 O at 2.61 to 3.05 Å [SrO₁₂ cuboctahedron]", "Hf": "6 O (4 at 2.06 and 2 at 2.08 Å) [HfO₆ octahedron]", "V": "6 O (2 at 1.87, 2 at 1.97 and 2 at 1.98 Å) [VO₆ octahedron]", "O1": "1 V at 1.98 Å, 1 Hf at 2.06 Å (V–O–Hf 180°) and 4 Sr at 2.79 Å", "O2": "1 V at 1.97 Å, 1 Hf at 2.06 Å (V–O–Hf 163°) and 4 Sr (2 at 2.61 and 2 at 3.02 Å)", "O3": "1 V at 1.87 Å, 1 Hf at 2.08 Å (V–O–Hf 163°) and 4 Sr (2 at 2.65 and 2 at 3.05 Å)"}, "shortest_distances_of_other_pairs_Å": {"Sr–Hf": 3.44, "Sr–V": 3.44, "Hf–V": 3.9, "Sr–Sr": 3.9}, "lowest_mixture_of_other_formulas": [{"formula": "SrHfO3", "space_group": "Pnma", "share_of_atoms": 0.5, "formation_energy_eV_per_atom": -3.741, "structure_is_from": "the Materials Project"}, {"formula": "SrVO3", "space_group": "Cmmm", "share_of_atoms": 0.5, "formation_energy_eV_per_atom": -2.951, "structure_is_by_analogy": true}], "energy_above_that_mixture_meV_per_atom": 22}, "notes_on_the_results": {"notes": ["The crystal's relaxation began in space group Fm-3m with 10 atoms in the primitive cell, and didn't keep that symmetry.", "Through its 12 O, Sr shares faces with 6 Sr, 4 Hf and 4 V, and corners with 12 Sr. Through its 6 O, Hf shares faces with 8 Sr, and corners with 6 V. Through its 6 O, V shares faces with 8 Sr, and corners with 6 Hf.", "No other structure of this formula was found to lie lower.", "Occupations of the d shells' natural orbitals, out of 1 for each spin, with U = 1 eV on V: V, majority 0.98, 0.36, 0.29, 0.22 × 2 and minority 0.32, 0.29, 0.18 × 2, 0.13.", "The electrons with a U may settle in several states, and this is the lowest that a search found in this cell. The orbitals with a U have less symmetry than the starting structure, and the atoms were free to follow."]}, "run_times": {"relaxation_and_ground_state": ["The learned potential PET-OMat, first guess at the structure, which DFT may not use (10 atoms): 9 s on 4 vCPUs (AMD EPYC).", "r²SCAN+U single point, 2 runs (10 atoms, 4×4×4 k-mesh, spin-polarised): 13 to 19 s each on 4 vCPUs (Intel Xeon).", "r²SCAN+U search for the lowest filling of the orbitals, 4 runs (spin-polarised, light settings): from 22 s (20 atoms, 12 k-points) to 1.9 min (10 atoms, 3×3×3 k-mesh) on 4 vCPUs (Intel Xeon), summing to 4.7 min.", "r²SCAN+U single point, 16 runs: from 7 s (10 atoms, 144 k-points, light settings) to 38 s (10 atoms, 4×4×4 k-mesh, spin-polarised) on 4 vCPUs, summing to 4.9 min.", "r²SCAN+U single point, 8 runs (spin-polarised): from 7 s (20 atoms, 72 k-points, light settings) to 85 s (20 atoms, 192 k-points) on 16 vCPUs, summing to 2.8 min.", "r²SCAN+U relaxation (10 atoms, 5×5×5 k-mesh, spin-polarised, 5 steps): 35 s on 4 vCPUs (Intel Xeon).", "r²SCAN+U relaxation, 4 runs (spin-polarised): from 5 s (10 atoms, 5×5×5 k-mesh, 3 steps) to 1.8 min (20 atoms, 192 k-points, 10 steps) on 16 vCPUs (AMD EPYC), summing to 2.5 min.", "r²SCAN+U single point with band energies, 3 runs (20 atoms, spin-polarised): from 15 s (60 k-points, bands at 15 k-points) to 71 s (192 k-points, bands at 275 k-points) on 16 vCPUs, summing to 2.3 min.", "r²SCAN+U+SOC single point with band energies (20 atoms, 60 k-points, bands at 15 k-points): 44 s on 16 vCPUs (AMD EPYC).", "Together these used 2.9 vCPU-hours."]}}